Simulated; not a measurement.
{"formula": "LiMgCl3", "space_group": "C2/m", "property": "spin–orbit splittings at the band edges", "method": {"name": "r²SCAN with spin–orbit coupling", "program": "dft", "known_error": "In our tests on 11 semiconductors with no atom heavier than tellurium, r²SCAN's split-off energies were typically 5% under the measured ones (in Carrier and Wei, arXiv:cond-mat/0403409), while its gaps are usually too narrow, and its spin splittings have had only one test against measurement (Sakano et al., arXiv:1205.3005)."}, "notes": ["The bands, and so the gap, were made self-consistent with spin–orbit coupling, with no atom moved.", "The crystal has an inversion, which with time reversal keeps every level twofold, so no band's spins are split.", "Coordinates of k are in the reciprocal axes of the conventional cell.", "The remaining notes are on the crystal's structure and ground state.", "The gap of a halide in r²SCAN is typically 25 to 35% too narrow, by our tests."], "caution": "The crystal's structure or ground state is in some doubt; see the notes after the results.", "structure": {"cell": {"a": 6.255, "b": 11.084, "c": 6.264, "beta": 108.98}, "sites": [["Li", "4g", 0, 0.1614, 0], ["Mg", "4h", 0, 0.3369, 0.5], ["Cl", "4i", 0.2644, 0, 0.2598], ["Cl", "8j", 0.2472, 0.3173, 0.2553]], "relaxed_in": "r²SCAN", "starting_structure": "a calculated one from the Alexandria database"}, "values": {"r²SCAN_gap_without_the_coupling_eV": 6.48, "r²SCAN_gap_with_the_coupling_eV": 6.47, "valence_top_at": "zone-boundary point k = (0, 1, 0)", "conduction_bottom_at": "Γ", "valence_spin_splitting_meV": 0, "valence_spin_splitting_coefficient_α_eV_Å": 0, "conduction_spin_splitting_meV": 0, "conduction_spin_splitting_coefficient_α_eV_Å": 0}, "ground_state": {"method": "r²SCAN", "program": "dft", "energy_above_hull_meV_per_atom": 21, "magnetic_order": "none"}, "notes_on_the_results": {"notes": ["Without the coupling, neither edge is a threefold level that lies clear of the other bands, so no split-off energy is given.", "The remaining notes are on the crystal's structure and ground state.", "Learned potentials relaxed some other structures of this formula and put them higher, and DFT didn't calculate them, so one may still be lower."]}, "run_times": {"this_property": ["r²SCAN+SOC single point with band energies (10 atoms, 48 k-points, with a search for the band edges over many further k-points): 12 s on 16 vCPUs (Intel Xeon)."]}}